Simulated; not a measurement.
{"formula": "Hf2ZrNi4As4", "space_group": "Pm", "property": "Bader charges", "method": {"name": "r²SCAN, with Bader's analysis of the density", "program": "our DFT code", "known_error": "In our tests on over 100 crystals, our DFT code's and VASP's mean charges of an element differed by 0.01 e in the median, and by about 0.3 e at most, in perchlorates, where our DFT code's match a calculation with all the electrons."}, "notes": ["Sites are numbered by element in the order of the structure's list, and are given only where an element's atoms differ by 0.05 e or more.", "A Bader charge is not an oxidation state: in a salt it's usually smaller, and in an alloy it also counts how the atoms share the space.", "Our own script averages the atoms' charges, and gives any maximum of the density on a bond between two like atoms of a non-metal or metalloid to those atoms.", "Electrons between the atoms, as in an electride, count as an atom's unless the density has a maximum there.", "The values leave out spin–orbit coupling."], "values": {"mean_charges_e": {"Hf": 1.63, "Zr": 1.64, "Ni": -0.22, "As": -1.01}, "charges_of_unlike_sites_e": {"Hf1": 1.66, "Hf2": 1.61, "Ni1": -0.23, "Ni2": -0.13, "Ni3": -0.26, "Ni4": -0.26, "As1": -0.91, "As2": -0.83, "As3": -1.05, "As4": -1.25}, "mean_basin_volumes_Å3": {"Hf": 13.5, "Zr": 13.5, "Ni": 13.0, "As": 20.6}}, "structure": {"cell": {"a": 6.393, "b": 3.802, "c": 7.194, "beta": 90.16}, "sites": [["Hf", "1a", 0, 0, 0], ["Hf", "1a", 0.4906, 0, 0.866], ["Zr", "1b", 0.5421, 0.5, 0.4871], ["Ni", "1a", 0.4012, 0, 0.2367], ["Ni", "1a", 0.8774, 0, 0.6225], ["Ni", "1b", 0.1702, 0.5, 0.7397], ["Ni", "1b", 0.6572, 0.5, 0.1162], ["As", "1a", 0.2437, 0, 0.5487], ["As", "1a", 0.7843, 0, 0.3033], ["As", "1b", 0.2775, 0.5, 0.0773], ["As", "1b", 0.788, 0.5, 0.8011]], "relaxed_in": "r²SCAN", "starting_structure": "a calculated one from the Open Quantum Materials Database"}, "ground_state": {"method": "r²SCAN", "program": "our DFT code", "energy_above_hull_meV_per_atom": 21, "magnetic_order": "none"}, "run_times": {"this_property": ["Our DFT code, r²SCAN single point with Bader charges (11 atoms, 500 k-points): 34 s on 16 vCPUs (AMD EPYC)."]}}